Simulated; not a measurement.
{"formula": "CoFeSe2", "space_group": "P-4m2", "property": "magnetic ordering temperature, exchange couplings and magnons", "method": {"name": "r²SCAN linear response, with a classical Monte Carlo", "program": "The DFT code and UppASD 6.0.2"}, "notes": ["These values belong to the calculated collinear order, which may well not be the real one, and another order would have others.", "The spins are turned slightly, with all the electrons free to relax, and the energy is mapped on E = −Σ J e·e over pairs of unit vectors, so a positive J favours parallel spins.", "The model leaves out anisotropy, which can hold a collinear order against a small gain.", "The Curie–Weiss temperature is much rougher than an ordering temperature, and can have the wrong sign where couplings compete.", "A coupling's neighbours are the number of such pairs that an atom of its first site has, on average.", "The remaining notes are on the crystal's structure and ground state.", "r²SCAN's large moments can open a gap in a chalcogenide or pnictide of Fe, Co or Ni that is really a metal, as FeSe is, though a real gap may also be over twice as wide.", "r²SCAN+rVV10 can choose the wrong magnetic order, or give one to a crystal that really has none."], "caution": "Some of these results are doubtful; see the notes after them.", "structure": {"cell": {"a": 3.819, "c": 5.555}, "sites": [["Co", "1a", 0, 0, 0], ["Fe", "1b", 0.5, 0.5, 0], ["Se", "2g", 0, 0.5, 0.2643]], "relaxed_in": "r²SCAN+rVV10", "starting_structure": "a calculated one from the Alexandria database"}, "values": {"neel_temperature_K": null, "mean_field_temperature_K": null, "curie_weiss_temperature_K": -636, "model_keeps_the_order": false, "magnon_bandwidth_meV": null, "mean_spins_with_what_they_induce_μB": {"Co": 2.03, "Fe": 3.57}, "chief_couplings": [{"pair": "Co–Fe", "distance_Å": 2.7, "neighbours": 2, "spins": "opposed", "J_meV": -23.2}, {"pair": "Co–Fe", "distance_Å": 2.7, "neighbours": 2, "spins": "parallel", "J_meV": 8.0}, {"pair": "Co–Fe", "distance_Å": 6.04, "neighbours": 2, "spins": "opposed", "J_meV": 4.2}, {"pair": "Co–Fe", "distance_Å": 6.04, "neighbours": 2, "spins": "parallel", "J_meV": 1.9}, {"pair": "Co–Fe", "distance_Å": 6.04, "neighbours": 4, "spins": "half opposed", "J_meV": -0.4}, {"pair": "Co–Fe", "distance_Å": 6.18, "neighbours": 4, "spins": "half opposed", "J_meV": 0.5}, {"pair": "Co–Fe", "distance_Å": 6.18, "neighbours": 4, "spins": "half opposed", "J_meV": -0.4}, {"pair": "Co–Co", "distance_Å": 3.82, "neighbours": 2, "spins": "opposed", "J_meV": -22.8}, {"pair": "Co–Co", "distance_Å": 3.82, "neighbours": 2, "spins": "parallel", "J_meV": -4.5}, {"pair": "Fe–Fe", "distance_Å": 3.82, "neighbours": 4, "spins": "opposed", "J_meV": -48.8}, {"pair": "Fe–Fe", "distance_Å": 5.4, "neighbours": 2, "spins": "parallel", "J_meV": 14.2}, {"pair": "Fe–Fe", "distance_Å": 5.4, "neighbours": 2, "spins": "parallel", "J_meV": 2.7}]}, "ground_state": {"method": "r²SCAN+rVV10", "program": "dft", "energy_above_hull_meV_per_atom": 36, "magnetic_order": "antiferromagnetic"}, "notes_on_the_results": {"notes": ["In this calculation it is an insulator.", "All of one atom's couplings add up to: Co +99.9, Fe +293 meV. In such a sum each counts as positive where it favours this order. The model fades them out between 7 and 14 Å, and each sum is of the faded ones, though the chief couplings are given whole. Pairs that the crystal's symmetry relates have different couplings in this order, which no Heisenberg model on a rigid lattice would give. One cause may be that the order strains the cell, so that the pairs' lengths differ from those listed by up to 0.16 Å. The couplings are therefore averaged for all but the magnons, and then add up to: Co +4.21, Fe +232 meV. In the model, parallel spins lie 128 meV per spin above this order, with the structure held.", "Cooled in UppASD, the model ends in a spiral or canted state, 13 meV per spin below this order. That gain is 17.6% of the cooled state's energy. In that state the Co–Fe pairs at 2.70 Å that are opposed in this order have a mean cosine of 0.00, and the Co–Co pairs at 3.82 Å that are parallel in this order have a mean cosine of −1.00.", "In a classical Monte Carlo (UppASD) the cooled state orders at 531 K, against 899 K in mean field. Since that state isn't the collinear order that was calculated, neither of its temperatures is given as a value. Couplings from small turns may not hold so far from the calculated order, so they suggest only that turning some spins would lower it. In one direction its order has next to no stiffness, since its layers or chains are hardly coupled or since couplings cancel, and a lone layer or chain of such spins never quite orders. So the Monte Carlo's figure is only an estimate: the temperature at which the order spreads across the finite sample that was simulated, or across one of its layers. Whether and where the real crystal orders would depend on its anisotropy and on quantum fluctuations, which are left out.", "The response is on a k-mesh of 90 points, with a smearing of 0.05 eV.", "With the same couplings, quantum spins that all had one S would have mean-field and Curie–Weiss temperatures (S + 1)/S times as large as these classical ones. But the model's moments differ in size, and if the real spins do too, no such factor holds.", "For Cr, Mn, Fe and Ni, r²SCAN's couplings are usually too strong (judging by Alaei et al., arXiv:2504.15764). Classical spins order too low, which partly hides that in the temperature.", "The remaining notes are on the crystal's structure and ground state.", "Learned potentials relaxed some other structures of this formula and put them higher, and DFT didn't calculate them, so one may still be lower.", "In its magnetic order, a distortion strains the crystal by up to 1.7% and shifts atoms by up to 0.10 Å, which is averaged out in the structure that is given."]}, "run_times": {"this_property": ["r²SCAN single point (16 atoms, 48 k-points, spin-polarised, light settings): 24 s on 4 vCPUs (AMD EPYC).", "r²SCAN single point with exchange couplings (16 atoms, 90 k-points, spin-polarised): 7.8 min on 16 vCPUs (Intel Xeon).", "UppASD, classical Heisenberg Monte Carlo temperature scan with the model's ground state and spin waves (8 spins and 1,160 couplings per cell, supercells of some thousands of spins): 3.9 min on 2 vCPUs (AMD EPYC).", "Together these used 2.2 vCPU-hours."]}}